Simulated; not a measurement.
{"formula": "Mn3(BO3)2", "space_group": "Pnnm", "property": "dielectric response", "method": {"name": "PBEsol+U (U = 3.9 eV on Mn) perturbation theory, at 0 K, in its magnetic order and averaged over that order's domains", "program": "dft", "known_error": "In our tests of PBEsol on magnetic insulators, nearly all with a U, the electronic permittivity was typically 17% above the measured one (17 crystals, whose mean errors ran from 5 to 40%), and the static one typically 15% off, mostly too high, and at worst by about 43% (19, many measured at room temperature)."}, "notes": ["The indices and the reflectance, at normal incidence, hold well below the gap and above the vibrations, and the polarisability is by Clausius and Mossotti's relation. A single permittivity is a mean over directions, and the single index and the reflectance follow from the mean electronic permittivity. The principal indices are listed lowest first, and the birefringence is their spread.", "Tensors have x along a and y in the plane of a and b, and a Born tensor is that of the atom at its site's listed position, with a row for each direction of the field. An element's sites are numbered in the structure's order.", "The listed frequencies are harmonic, at Γ and transverse, with each degenerate set given once. Stability away from Γ wasn't calculated.", "The remaining notes are on the crystal's structure and ground state.", "A non-collinear magnetic order, of which none was calculated, may be lower.", "In our tests on oxides of divalent Mn or Ni, the gap in r²SCAN with a U was mostly too narrow, by up to 1.8 eV.", "r²SCAN+U can choose the wrong magnetic order, or give one to a crystal that really has none."], "caution": "The crystal's structure or ground state is in some doubt; see the notes after the results.", "structure": {"cell": {"a": 4.653, "b": 5.694, "c": 8.73}, "sites": [["Mn", "2a", 0, 0, 0], ["Mn", "4f", 0, 0.5, 0.1885], ["B", "4g", 0.4614, 0.2575, 0], ["O", "4g", 0.253, 0.6817, 0], ["O", "8h", 0.1886, 0.7129, 0.3653]], "relaxed_in": "r²SCAN+U (U = 1.7 eV on Mn)", "starting_structure": "a measured one from the Crystallography Open Database"}, "values": {"static_permittivity": 10.7, "electronic_permittivity": 3.66, "ionic_permittivity": 7.05, "refractive_index": 1.91, "principal_refractive_indices": [1.899, 1.905, 1.932], "birefringence": 0.034, "reflectance_below_the_gap": 0.098, "electronic_polarisability_Å3_per_formula_unit": 12.9, "static_permittivity_tensor": [[10.4, 0, 0], [0, 10.8, 0], [0, 0, 10.9]], "electronic_permittivity_tensor": [[3.73, 0, 0], [0, 3.63, 0], [0, 0, 3.61]], "born_charges_e": [{"site": "Mn1", "mean": 2.33, "tensor": [[2.61, 0.17, 0], [0.19, 2.66, 0], [0, 0, 1.72]]}, {"site": "Mn2", "mean": 2.44, "tensor": [[2.25, 0.02, 0], [-0.01, 2.43, 0], [0, 0, 2.62]]}, {"site": "B", "mean": 2.15, "tensor": [[2.82, 0.58, 0], [0.6, 1.21, 0], [0, 0, 2.41]]}, {"site": "O1", "mean": -1.97, "tensor": [[-2.71, -0.21, 0], [-0.21, -1.82, 0], [0, 0, -1.37]]}, {"site": "O2", "mean": -1.89, "tensor": [[-1.83, -0.03, 0.26], [0, -1.58, -0.2], [0.25, -0.14, -2.26]]}], "infrared_active_frequencies_cm-1": [105, 118, 128, 155, 159, 206, 207, 252, 259, 265, 283, 302, 305, 344, 358, 431, 557, 589, 589, 647, 647, 874, 875, 1151, 1237, 1252], "permittivity_that_each_adds": [0.14, 0.24, 0.69, 0.22, 0.0, 0.67, 0.03, 1.49, 0.0, 1.19, 1.38, 0.15, 0.01, 0.01, 0.04, 0.02, 0.01, 0.0, 0.06, 0.02, 0.18, 0.0, 0.0, 0.23, 0.24, 0.02], "other_optical_frequencies_cm-1": [104, 119, 121, 137, 170, 172, 181, 188, 220, 225, 236, 241, 251, 253, 253, 281, 288, 304, 322, 339, 339, 364, 365, 523, 541, 541, 620, 629, 714, 715, 888, 892, 1135, 1151, 1227, 1244, 1255], "highest_polar_longitudinal_frequency_cm-1": 1359}, "measured": ["Measured: refractive index 1.794 (jimboite, at 589 nm, middle principal value).", "Measured: refractive index 1.792 (at 589 nm, least principal value).", "Measured: refractive index 1.821 (jimboite, at 589 nm, greatest principal value)."], "ground_state": {"method": "r²SCAN+U", "program": "dft", "energy_above_hull_meV_per_atom": 0, "magnetic_order": "antiferromagnetic", "kind_of_order_is_decided_in_this_method": false}, "notes_on_the_results": {"notes": ["Perturbation theory here doesn't take r²SCAN+U with spin, so the crystal was relaxed again in PBEsol+U, with a U of 3.9 eV on Mn. These results are for that crystal, and the structure that is given is the one from which it began. The new cell is 0.5% smaller, and its gap on the k-mesh is 2.88 eV.", "Of the 7.05 that the ions add to the mean permittivity, 1.49 comes from the vibration at 252 cm⁻¹ (kinetic energy 54% Mn and 41% O), 1.38 from that at 283 cm⁻¹ (47% Mn and 46% O) and 1.19 from that at 265 cm⁻¹ (51% Mn and 40% O). The lowest vibration that adds 0.1 or more is at 105 cm⁻¹ (52% Mn and 40% O), and adds 0.14. The polar vibrations' mean frequency, weighted by what each adds and taken over inverse squares, is 211 cm⁻¹.", "The lowest optical vibration's kinetic energy is 92% Mn, and the highest one's 71% B and 29% O.", "The structure's symmetry forbids piezoelectricity.", "The remaining notes are on the crystal's structure and ground state.", "The magnetic order is undecided, since the lowest states are too close to rank with confidence.", "The gap depends on the order: in r²SCAN+U and on the same k-points, another state, with a net moment of 5.0 μB per formula unit, has a gap that is 0.17 eV narrower."]}, "run_times": {"this_property": ["PBEsol+U single point (22 atoms, 36 k-points, spin-polarised): 16 s on 4 vCPUs (AMD EPYC).", "PBEsol+U single point (22 atoms, 180 k-points, spin-polarised): 23 s on 16 vCPUs (AMD EPYC).", "PBEsol+U relaxation (22 atoms, 36 k-points, spin-polarised, 6 steps): 45 s on 16 vCPUs (Intel Xeon).", "PBEsol+U single point with band energies, 2 runs (22 atoms, 180 k-points, spin-polarised): 40 s (bands at 25 k-points) and 41 s (bands at 99 k-points) on 16 vCPUs (AMD EPYC).", "PBEsol+U DFPT Γ-point phonons, permittivity and Born charges with their ground state (22 atoms, 72 k-points, 192-point k-mesh for the field's response in a reduced basis, spin-polarised): 21 min on 16 vCPUs (AMD EPYC).", "Together these used 6.3 vCPU-hours."]}}